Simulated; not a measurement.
{"formula": "TaCoIrAl", "space_group": "F-43m", "property": "Bader charges", "method": {"name": "r²SCAN, with Bader's analysis of the density", "program": "our DFT code", "known_error": "In our tests on over 100 crystals, our DFT code's and VASP's mean charges of an element differed by 0.01 e in the median, and by about 0.3 e at most, in perchlorates, where our DFT code's match a calculation with all the electrons."}, "notes": ["A Bader charge is not an oxidation state: in a salt it's usually smaller, and in an alloy it also counts how the atoms share the space.", "Our own script averages the atoms' charges, and gives any maximum of the density on a bond between two like atoms of a non-metal or metalloid to those atoms.", "The values leave out spin–orbit coupling.", "The remaining notes are on the crystal's structure and ground state.", "r²SCAN can choose the wrong magnetic order, or give one to a crystal that really has none."], "caution": "The crystal's structure or ground state is in some doubt; see the notes after the results.", "structure": {"cell": {"a": 6.119}, "sites": [["Ta", "4a", 0, 0, 0], ["Co", "4c", 0.25, 0.25, 0.25], ["Ir", "4d", 0.75, 0.75, 0.75], ["Al", "4b", 0.5, 0.5, 0.5]], "relaxed_in": "r²SCAN", "starting_structure": "a calculated one from the Open Quantum Materials Database"}, "values": {"mean_charges_e": {"Ta": 1.39, "Co": -0.43, "Ir": -2.9, "Al": 1.93}, "mean_basin_volumes_Å3": {"Ta": 12.8, "Co": 13.4, "Ir": 25.3, "Al": 5.8}}, "ground_state": {"method": "r²SCAN", "program": "our DFT code", "energy_above_hull_meV_per_atom": 0, "magnetic_order": "ferromagnetic"}, "notes_on_the_results": {"notes": ["The remaining notes are on the crystal's structure and ground state.", "The gap depends on the magnetic order: on the k-points of the final runs in r²SCAN, an order with opposed spins at +17.6 meV per Co has a gap of about 0.5 eV, where the given order has none.", "Calculated moments can open a gap as narrow as this crystal's in one that is really a metal, as r²SCAN's do in TaSe₂, though a real gap may also be wider."]}, "run_times": {"this_property": ["Our DFT code, r²SCAN single point with Bader charges (4 atoms, 16×16×16 k-mesh, spin-polarised): 46 s on 4 vCPUs (AMD EPYC)."]}}